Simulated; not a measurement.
{"formula": "Ta4Fe4Si7", "space_group": "I4/mmm", "property": "surface energy and work function", "of": {"face": "(1 0 0)", "termination": "3 Si, with Ta at 0.23 Å beneath it as cut"}, "method": {"name": "r²SCAN on a slab", "program": "dft", "known_error": "In our r²SCAN tests on four faces of Fe and Ni, work functions were 0.25 to 1.0 eV too low, and Fe's mean surface energy matched measurement; other magnets' are untested."}, "notes": ["The slab was started in the crystal's magnetic order, and no other was tried at the face.", "The surface stress is rough: in our test on one face of a metal, it went from 0.8 to 1.9 N/m with the mesh and the thickness.", "The moments are sizes, for each element's outermost atoms, however deep those lie. Each is within a sphere whose radius is about 0.4 of its atom's shortest bond, so a change in that bond at the face changes the value by that alone.", "The cut breaks 25.9 Ta–Fe (3.02 to 3.05 Å), 22.7 Ta–Si (2.65 to 2.85 Å) and 13.0 Fe–Si (2.31 Å) bonds per nm², for the two new faces together.", "The slab is bare and stoichiometric. A learned potential (PET-OMat) chose its cut and starting positions, from which r²SCAN relaxed it. A reconstruction may have been missed, and no other thickness was tried.", "The values leave out spin–orbit coupling.", "The remaining notes are on the crystal's structure and ground state.", "r²SCAN can give a metal moments that are too large, or that the real one lacks, and can choose the wrong order."], "caution": "Some of these results are doubtful; see the notes after them.", "values": {"surface_energy_J_per_m2": 2.11, "work_function_eV": 4.94, "tensile_surface_stress_averaged_over_directions_N_per_m": 2.1, "outer_atoms_move_out_from_slab_middle_A": {"Si": {"least": -0.26, "greatest": 0.08}}, "moment_within_spheres_of_topmost_atoms_μB": {"Fe": 2.18}, "their_moment_within_spheres_in_the_crystal_μB": {"Fe": 1.58}}, "structure": {"cell": {"a": 12.691, "c": 4.867}, "sites": [["Ta", "8h", 0.3665, 0.3665, 0], ["Ta", "8i", 0.1889, 0, 0], ["Fe", "16k", 0.1494, 0.6494, 0.25], ["Si", "4e", 0, 0, 0.2502], ["Si", "8h", 0.2074, 0.2074, 0], ["Si", "8i", 0.4067, 0, 0], ["Si", "8j", 0.2059, 0.5, 0]], "relaxed_in": "r²SCAN", "starting_structure": "a calculated one from the Materials Project", "slab": {"atoms": 60, "thickness_A": 12.7, "surface_cell": {"a": 4.87, "b": 12.69, "gamma": 90.0}}}, "ground_state": {"method": "r²SCAN", "program": "dft", "energy_above_hull_meV_per_atom": 0, "magnetic_order": "antiferromagnetic"}, "notes_on_the_results": {"notes": ["Relaxing moves Si atoms by up to 1.2 Å, so the values are of a face that has rearranged, and may no longer end as it was cut."]}, "run_times": {"this_property": ["The learned potential PET-OMat, first guess at the structure, which DFT may not use (30 atoms): 12 s on 4 vCPUs (AMD EPYC).", "The learned potential PET-OMat, screening and relaxations of candidate slabs, 4 runs: from 54 s (at most 96 atoms, 1 face) to 3.7 min (at most 145 atoms, 3 faces) on 16 vCPUs (AMD EPYC), summing to 8.1 min.", "r²SCAN relaxation in a fixed cell, 6 runs (spin-polarised, cell with vacuum): from 2.0 min (60 atoms, 24 k-points, 6 steps) to 13 min (90 atoms, 16 k-points, 14 steps) on 16 vCPUs (AMD EPYC), summing to 48 min.", "r²SCAN single point, 9 runs (spin-polarised): from 2.5 min (60 atoms, 60 k-points, cell with vacuum) to 11 min (90 atoms, 36 k-points, cell with vacuum) on 16 vCPUs (AMD EPYC), summing to 56 min.", "Together these used 30 vCPU-hours.", "These runs were for 6 cuts of its faces together."]}}